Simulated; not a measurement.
{"series": "On LaF₃(0001), AlL₃ hands one L to one La atom, and leaves with one of the surface's halogen atoms", "what_changes": "the ligand L", "about": "These values are gathered from the members' own records, and the series may have further members that aren't given here. A pair of members is compared in the methods that have both. The methods disagree on it if two put it in opposite orders, each by more than any stated margin, and it's otherwise too close to tell if one is within that margin. Signs are counted likewise. A percentage is null where the mean size is within the margin. Agreement between methods doesn't show that they're right.", "quantities": [{"quantity": "the barrier from the lowest earlier minimum on the surface to the saddle, in eV", "methods_and_checks": ["A model of a step in thermal atomic layer etching. Materials and reagents are varied systematically, so this pair needn't be a known or workable etch. A star marks what is bound to the surface. Each gas is the one written molecule, though some would condense or form dimers, as those of Al and Ga do strongly. Plane-wave PAW DFT on slabs in the DFT code, with no zero-point terms. A learned potential proposed the structures, r²SCAN+rVV10 converged them, and any other method is a single point on those. This sort missed our check against the temperatures at which chlorosilanes begin to exchange Cl for F on fluoride powders, which tests only an order. Over 14 cases, the path's highest point over the free reagent in r²SCAN+rVV10 put 16 of 22 like pairs (73%) in the measured order, where the mark was 75% and chance gives 50%. No other reagent or sort of surface was tested. Si(CH₃)₄, which doesn't react, lay above SiCl₄ on 5 of the 5 fluorides that have both values, where the mark was 5 of 6. No single step's measured barrier was found. RPBE has no dispersion term, so can put a state that dispersion binds, as it does a large adsorbed molecule, far too high. The methods' agreement is therefore also counted without it. A search with twice the effort and another seed led DFT to a highest saddle or a product over 0.1 eV lower in 8 of 28 repeated cases (by up to 1.19 eV), and to another sort of outcome in 3. On bare oxides alone, it found a lower one in 4 of 7. "], "members": [{"member": "CH₃", "note": "F* + Al(CH₃)₃ → CH₃* + AlF(CH₃)₂. Al goes to a bridging F that isn't bonded to that La atom. The Al–F bond is already made at the path's start, and its forming may have a barrier. In r²SCAN+rVV10 this path's own products lie 0.8 eV above the saddle. Once the gas had left, the ligand moved to another atom.", "r²SCAN+rVV10": 1.63, "HSE06-D3(BJ)": 1.64, "rev-vdW-DF2": 1.54, "RPBE": 1.5, "ωB97M-V": 1.65}, {"member": "Cl", "note": "F* + AlCl₃ → Cl* + AlFCl₂. Al goes to a bridging F that isn't bonded to that La atom. The Al–F bond is already made at the path's start, and its forming may have a barrier. In r²SCAN+rVV10 this path's own products lie 1.1 eV above the saddle. Its own record lists a doubt.", "r²SCAN+rVV10": 0.87, "HSE06-D3(BJ)": 0.88, "rev-vdW-DF2": 0.88, "RPBE": 1.02, "ωB97M-V": 0.85}, {"member": "C₂H₅", "note": "F* + Al(C₂H₅)₃ → C₂H₅* + AlF(C₂H₅)₂. Al goes to a bridging F that isn't bonded to that La atom. The Al–F bond is already made at the path's start, and its forming may have a barrier. In r²SCAN+rVV10 this path's own products lie 1.0 eV above the saddle.", "r²SCAN+rVV10": 1.58, "HSE06-D3(BJ)": 1.63, "rev-vdW-DF2": 1.54, "RPBE": 1.73, "ωB97M-V": 1.61}, {"member": "NMe₂", "note": "F* + Al(NMe₂)₃ → NMe₂* + AlF(NMe₂)₂. NMe₂ is dimethylamide. Al goes to a bridging F of the same La atom. The path rises with no saddle."}], "agreement": {"margin": 0.03, "all methods but RPBE": {"on_each_member's_sign": {"agree": 3, "disagree": 0}, "on_each_pair's_order": {"agree": 2, "disagree": 0, "too_close_to_tell": 1}}, "all methods": {"on_each_member's_sign": {"agree": 3, "disagree": 0}, "on_each_pair's_order": {"agree": 2, "disagree": 1}}, "HSE06-D3(BJ) against r²SCAN+rVV10": {"on_each_member's_sign": {"agree": 3, "disagree": 0}, "on_each_pair's_order": {"agree": 2, "disagree": 0, "too_close_to_tell": 1}, "mean_difference": 0.0233, "mean_absolute_difference_as_percent_of_the_mean_size": 1.7, "mean_absolute_difference_in_changes_between_members_as_percent_of_their_mean_size": 5.3}, "rev-vdW-DF2 against r²SCAN+rVV10": {"on_each_member's_sign": {"agree": 3, "disagree": 0}, "on_each_pair's_order": {"agree": 2, "disagree": 0, "too_close_to_tell": 1}, "mean_difference": -0.04, "mean_absolute_difference_as_percent_of_the_mean_size": 3.4, "mean_absolute_difference_in_changes_between_members_as_percent_of_their_mean_size": 13.2}, "ωB97M-V against r²SCAN+rVV10": {"on_each_member's_sign": {"agree": 3, "disagree": 0}, "on_each_pair's_order": {"agree": 3, "disagree": 0}, "mean_difference": 0.01, "mean_absolute_difference_as_percent_of_the_mean_size": 1.7, "mean_absolute_difference_in_changes_between_members_as_percent_of_their_mean_size": 6.6}, "RPBE against r²SCAN+rVV10": {"on_each_member's_sign": {"agree": 3, "disagree": 0}, "on_each_pair's_order": {"agree": 2, "disagree": 1}, "mean_difference": 0.0567, "mean_absolute_difference_as_percent_of_the_mean_size": 10.5, "mean_absolute_difference_in_changes_between_members_as_percent_of_their_mean_size": 36.8}}}, {"quantity": "the largest rise on the whole way from the reactants to the products, any desorption included, in eV", "methods_and_checks": ["A model of a step in thermal atomic layer etching. Materials and reagents are varied systematically, so this pair needn't be a known or workable etch. A star marks what is bound to the surface. Each gas is the one written molecule, though some would condense or form dimers, as those of Al and Ga do strongly. Plane-wave PAW DFT on slabs in the DFT code, with no zero-point terms. A learned potential proposed the structures, r²SCAN+rVV10 converged them, and any other method is a single point on those. This sort missed our check against the temperatures at which chlorosilanes begin to exchange Cl for F on fluoride powders, which tests only an order. Over 14 cases, the path's highest point over the free reagent in r²SCAN+rVV10 put 16 of 22 like pairs (73%) in the measured order, where the mark was 75% and chance gives 50%. No other reagent or sort of surface was tested. Si(CH₃)₄, which doesn't react, lay above SiCl₄ on 5 of the 5 fluorides that have both values, where the mark was 5 of 6. No single step's measured barrier was found. RPBE has no dispersion term, so can put a state that dispersion binds, as it does a large adsorbed molecule, far too high. The methods' agreement is therefore also counted without it. A search with twice the effort and another seed led DFT to a highest saddle or a product over 0.1 eV lower in 8 of 28 repeated cases (by up to 1.19 eV), and to another sort of outcome in 3. On bare oxides alone, it found a lower one in 4 of 7. "], "members": [{"member": "CH₃", "note": "F* + Al(CH₃)₃ → CH₃* + AlF(CH₃)₂. Al goes to a bridging F that isn't bonded to that La atom. The Al–F bond is already made at the path's start, and its forming may have a barrier. In r²SCAN+rVV10 this path's own products lie 0.8 eV above the saddle. Once the gas had left, the ligand moved to another atom.", "r²SCAN+rVV10": 2.43, "HSE06-D3(BJ)": 2.44, "rev-vdW-DF2": 2.09, "RPBE": 1.5, "ωB97M-V": 2.41}, {"member": "Cl", "note": "F* + AlCl₃ → Cl* + AlFCl₂. Al goes to a bridging F that isn't bonded to that La atom. The Al–F bond is already made at the path's start, and its forming may have a barrier. In r²SCAN+rVV10 this path's own products lie 1.1 eV above the saddle. Its own record lists a doubt.", "r²SCAN+rVV10": 2.49, "HSE06-D3(BJ)": 2.6, "rev-vdW-DF2": 2.18, "RPBE": 1.48, "ωB97M-V": 2.46}, {"member": "C₂H₅", "note": "F* + Al(C₂H₅)₃ → C₂H₅* + AlF(C₂H₅)₂. Al goes to a bridging F that isn't bonded to that La atom. The Al–F bond is already made at the path's start, and its forming may have a barrier. In r²SCAN+rVV10 this path's own products lie 1.0 eV above the saddle.", "r²SCAN+rVV10": 2.54, "HSE06-D3(BJ)": 2.59, "rev-vdW-DF2": 2.2, "RPBE": 1.73, "ωB97M-V": 2.54}, {"member": "NMe₂", "note": "F* + Al(NMe₂)₃ → NMe₂* + AlF(NMe₂)₂. NMe₂ is dimethylamide. Al goes to a bridging F of the same La atom. No saddle was found on its path. Its own record lists a doubt. It counts from the gas bound at another site.", "r²SCAN+rVV10": 2.83, "HSE06-D3(BJ)": 2.87, "rev-vdW-DF2": 2.44, "RPBE": 1.39, "ωB97M-V": 2.88}], "agreement": {"margin": 0.03, "all methods but RPBE": {"on_each_member's_sign": {"agree": 4, "disagree": 0}, "on_each_pair's_order": {"agree": 5, "disagree": 0, "too_close_to_tell": 1}}, "all methods": {"on_each_member's_sign": {"agree": 4, "disagree": 0}, "on_each_pair's_order": {"agree": 1, "disagree": 3, "too_close_to_tell": 2}}, "HSE06-D3(BJ) against r²SCAN+rVV10": {"on_each_member's_sign": {"agree": 4, "disagree": 0}, "on_each_pair's_order": {"agree": 5, "disagree": 0, "too_close_to_tell": 1}, "mean_difference": 0.0525, "mean_absolute_difference_as_percent_of_the_mean_size": 2.0, "mean_absolute_difference_in_changes_between_members_as_percent_of_their_mean_size": 24.8}, "rev-vdW-DF2 against r²SCAN+rVV10": {"on_each_member's_sign": {"agree": 4, "disagree": 0}, "on_each_pair's_order": {"agree": 5, "disagree": 0, "too_close_to_tell": 1}, "mean_difference": -0.345, "mean_absolute_difference_as_percent_of_the_mean_size": 13.4, "mean_absolute_difference_in_changes_between_members_as_percent_of_their_mean_size": 19.2}, "ωB97M-V against r²SCAN+rVV10": {"on_each_member's_sign": {"agree": 4, "disagree": 0}, "on_each_pair's_order": {"agree": 6, "disagree": 0}, "mean_difference": 0.0, "mean_absolute_difference_as_percent_of_the_mean_size": 1.0, "mean_absolute_difference_in_changes_between_members_as_percent_of_their_mean_size": 20.8}, "RPBE against r²SCAN+rVV10": {"on_each_member's_sign": {"agree": 4, "disagree": 0}, "on_each_pair's_order": {"agree": 2, "disagree": 3, "too_close_to_tell": 1}, "mean_difference": -1.05, "mean_absolute_difference_as_percent_of_the_mean_size": 40.7, "mean_absolute_difference_in_changes_between_members_as_percent_of_their_mean_size": 157.6}}}, {"quantity": "the saddle's energy from the gas, in eV", "methods_and_checks": ["A model of a step in thermal atomic layer etching. Materials and reagents are varied systematically, so this pair needn't be a known or workable etch. A star marks what is bound to the surface. Each gas is the one written molecule, though some would condense or form dimers, as those of Al and Ga do strongly. Plane-wave PAW DFT on slabs in the DFT code, with no zero-point terms. A learned potential proposed the structures, r²SCAN+rVV10 converged them, and any other method is a single point on those. This sort missed our check against the temperatures at which chlorosilanes begin to exchange Cl for F on fluoride powders, which tests only an order. Over 14 cases, the path's highest point over the free reagent in r²SCAN+rVV10 put 16 of 22 like pairs (73%) in the measured order, where the mark was 75% and chance gives 50%. No other reagent or sort of surface was tested. Si(CH₃)₄, which doesn't react, lay above SiCl₄ on 5 of the 5 fluorides that have both values, where the mark was 5 of 6. No single step's measured barrier was found. RPBE has no dispersion term, so can put a state that dispersion binds, as it does a large adsorbed molecule, far too high. The methods' agreement is therefore also counted without it. A search with twice the effort and another seed led DFT to a highest saddle or a product over 0.1 eV lower in 8 of 28 repeated cases (by up to 1.19 eV), and to another sort of outcome in 3. On bare oxides alone, it found a lower one in 4 of 7. "], "members": [{"member": "CH₃", "note": "F* + Al(CH₃)₃ → CH₃* + AlF(CH₃)₂. Al goes to a bridging F that isn't bonded to that La atom. The Al–F bond is already made at the path's start, and its forming may have a barrier. In r²SCAN+rVV10 this path's own products lie 0.8 eV above the saddle. Once the gas had left, the ligand moved to another atom.", "r²SCAN+rVV10": 0.07, "HSE06-D3(BJ)": 0.04, "rev-vdW-DF2": 0.31, "RPBE": 1.31, "ωB97M-V": 0.1}, {"member": "Cl", "note": "F* + AlCl₃ → Cl* + AlFCl₂. Al goes to a bridging F that isn't bonded to that La atom. The Al–F bond is already made at the path's start, and its forming may have a barrier. In r²SCAN+rVV10 this path's own products lie 1.1 eV above the saddle. Its own record lists a doubt.", "r²SCAN+rVV10": -1.45, "HSE06-D3(BJ)": -1.54, "rev-vdW-DF2": -1.1, "RPBE": -0.03, "ωB97M-V": -1.46}, {"member": "C₂H₅", "note": "F* + Al(C₂H₅)₃ → C₂H₅* + AlF(C₂H₅)₂. Al goes to a bridging F that isn't bonded to that La atom. The Al–F bond is already made at the path's start, and its forming may have a barrier. In r²SCAN+rVV10 this path's own products lie 1.0 eV above the saddle.", "r²SCAN+rVV10": -0.12, "HSE06-D3(BJ)": -0.15, "rev-vdW-DF2": 0.19, "RPBE": 1.73, "ωB97M-V": -0.1}, {"member": "NMe₂", "note": "F* + Al(NMe₂)₃ → NMe₂* + AlF(NMe₂)₂. NMe₂ is dimethylamide. Al goes to a bridging F of the same La atom. The path rises with no saddle."}], "agreement": {"margin": 0.03, "all methods but RPBE": {"on_each_member's_sign": {"agree": 2, "disagree": 1}, "on_each_pair's_order": {"agree": 3, "disagree": 0}}, "all methods": {"on_each_member's_sign": {"agree": 1, "disagree": 1, "too_close_to_tell": 1}, "on_each_pair's_order": {"agree": 2, "disagree": 1}}, "HSE06-D3(BJ) against r²SCAN+rVV10": {"on_each_member's_sign": {"agree": 3, "disagree": 0}, "on_each_pair's_order": {"agree": 3, "disagree": 0}, "mean_difference": -0.05, "mean_absolute_difference_as_percent_of_the_mean_size": 9.1, "mean_absolute_difference_in_changes_between_members_as_percent_of_their_mean_size": 3.9}, "rev-vdW-DF2 against r²SCAN+rVV10": {"on_each_member's_sign": {"agree": 2, "disagree": 1}, "on_each_pair's_order": {"agree": 3, "disagree": 0}, "mean_difference": 0.3, "mean_absolute_difference_as_percent_of_the_mean_size": 54.9, "mean_absolute_difference_in_changes_between_members_as_percent_of_their_mean_size": 7.2}, "ωB97M-V against r²SCAN+rVV10": {"on_each_member's_sign": {"agree": 3, "disagree": 0}, "on_each_pair's_order": {"agree": 3, "disagree": 0}, "mean_difference": 0.0133, "mean_absolute_difference_as_percent_of_the_mean_size": 3.7, "mean_absolute_difference_in_changes_between_members_as_percent_of_their_mean_size": 2.6}, "RPBE against r²SCAN+rVV10": {"on_each_member's_sign": {"agree": 1, "disagree": 1, "too_close_to_tell": 1}, "on_each_pair's_order": {"agree": 2, "disagree": 1}, "mean_difference": 1.5, "mean_absolute_difference_as_percent_of_the_mean_size": 275.0, "mean_absolute_difference_in_changes_between_members_as_percent_of_their_mean_size": 40.1}}}, {"quantity": "the adsorption energy, in eV", "methods_and_checks": ["A model of a step in thermal atomic layer etching. Materials and reagents are varied systematically, so this pair needn't be a known or workable etch. A star marks what is bound to the surface. Each gas is the one written molecule, though some would condense or form dimers, as those of Al and Ga do strongly. Plane-wave PAW DFT on slabs in the DFT code, with no zero-point terms. A learned potential proposed the structures, r²SCAN+rVV10 converged them, and any other method is a single point on those. This sort missed our check against the temperatures at which chlorosilanes begin to exchange Cl for F on fluoride powders, which tests only an order. Over 14 cases, the path's highest point over the free reagent in r²SCAN+rVV10 put 16 of 22 like pairs (73%) in the measured order, where the mark was 75% and chance gives 50%. No other reagent or sort of surface was tested. Si(CH₃)₄, which doesn't react, lay above SiCl₄ on 5 of the 5 fluorides that have both values, where the mark was 5 of 6. No single step's measured barrier was found. RPBE has no dispersion term, so can put a state that dispersion binds, as it does a large adsorbed molecule, far too high. The methods' agreement is therefore also counted without it. A search with twice the effort and another seed led DFT to a highest saddle or a product over 0.1 eV lower in 8 of 28 repeated cases (by up to 1.19 eV), and to another sort of outcome in 3. On bare oxides alone, it found a lower one in 4 of 7. "], "members": [{"member": "CH₃", "note": "F* + Al(CH₃)₃ → CH₃* + AlF(CH₃)₂. The gas is bound as an adduct, by its Al to the surface's F. Once the gas had left, the ligand moved to another atom.", "r²SCAN+rVV10": -1.56, "HSE06-D3(BJ)": -1.6, "rev-vdW-DF2": -1.24, "RPBE": -0.2, "ωB97M-V": -1.55}, {"member": "Cl", "note": "F* + AlCl₃ → Cl* + AlFCl₂. The gas is bound as an adduct, by its Al to the surface's F. Its own record lists a doubt.", "r²SCAN+rVV10": -2.32, "HSE06-D3(BJ)": -2.42, "rev-vdW-DF2": -1.98, "RPBE": -1.06, "ωB97M-V": -2.31}, {"member": "C₂H₅", "note": "F* + Al(C₂H₅)₃ → C₂H₅* + AlF(C₂H₅)₂. The gas is bound as an adduct, by its Al to the surface's F.", "r²SCAN+rVV10": -1.7, "HSE06-D3(BJ)": -1.78, "rev-vdW-DF2": -1.35, "RPBE": 0.01, "ωB97M-V": -1.7}, {"member": "NMe₂", "note": "F* + Al(NMe₂)₃ → NMe₂* + AlF(NMe₂)₂. NMe₂ is dimethylamide. The gas is bound as an adduct, by its Al to the surface's F. Its own record lists a doubt.", "r²SCAN+rVV10": -2.19, "HSE06-D3(BJ)": -2.28, "rev-vdW-DF2": -1.79, "RPBE": 0.03, "ωB97M-V": -2.22}], "agreement": {"margin": 0.03, "all methods but RPBE": {"on_each_member's_sign": {"agree": 4, "disagree": 0}, "on_each_pair's_order": {"agree": 6, "disagree": 0}}, "all methods": {"on_each_member's_sign": {"agree": 2, "disagree": 0, "too_close_to_tell": 2}, "on_each_pair's_order": {"agree": 3, "disagree": 2, "too_close_to_tell": 1}}, "HSE06-D3(BJ) against r²SCAN+rVV10": {"on_each_member's_sign": {"agree": 4, "disagree": 0}, "on_each_pair's_order": {"agree": 6, "disagree": 0}, "mean_difference": -0.0775, "mean_absolute_difference_as_percent_of_the_mean_size": 4.0, "mean_absolute_difference_in_changes_between_members_as_percent_of_their_mean_size": 6.9}, "rev-vdW-DF2 against r²SCAN+rVV10": {"on_each_member's_sign": {"agree": 4, "disagree": 0}, "on_each_pair's_order": {"agree": 6, "disagree": 0}, "mean_difference": 0.352, "mean_absolute_difference_as_percent_of_the_mean_size": 18.1, "mean_absolute_difference_in_changes_between_members_as_percent_of_their_mean_size": 9.0}, "ωB97M-V against r²SCAN+rVV10": {"on_each_member's_sign": {"agree": 4, "disagree": 0}, "on_each_pair's_order": {"agree": 6, "disagree": 0}, "mean_difference": -0.0025, "mean_absolute_difference_as_percent_of_the_mean_size": 0.6, "mean_absolute_difference_in_changes_between_members_as_percent_of_their_mean_size": 4.7}, "RPBE against r²SCAN+rVV10": {"on_each_member's_sign": {"agree": 2, "disagree": 0, "too_close_to_tell": 2}, "on_each_pair's_order": {"agree": 3, "disagree": 2, "too_close_to_tell": 1}, "mean_difference": 1.64, "mean_absolute_difference_as_percent_of_the_mean_size": 84.3, "mean_absolute_difference_in_changes_between_members_as_percent_of_their_mean_size": 116.6}}}, {"quantity": "the reaction energy, in eV", "methods_and_checks": ["A model of a step in thermal atomic layer etching. Materials and reagents are varied systematically, so this pair needn't be a known or workable etch. A star marks what is bound to the surface. Each gas is the one written molecule, though some would condense or form dimers, as those of Al and Ga do strongly. Plane-wave PAW DFT on slabs in the DFT code, with no zero-point terms. A learned potential proposed the structures, r²SCAN+rVV10 converged them, and any other method is a single point on those. This sort missed our check against the temperatures at which chlorosilanes begin to exchange Cl for F on fluoride powders, which tests only an order. Over 14 cases, the path's highest point over the free reagent in r²SCAN+rVV10 put 16 of 22 like pairs (73%) in the measured order, where the mark was 75% and chance gives 50%. No other reagent or sort of surface was tested. Si(CH₃)₄, which doesn't react, lay above SiCl₄ on 5 of the 5 fluorides that have both values, where the mark was 5 of 6. No single step's measured barrier was found. RPBE has no dispersion term, so can put a state that dispersion binds, as it does a large adsorbed molecule, far too high. The methods' agreement is therefore also counted without it. A search with twice the effort and another seed led DFT to a highest saddle or a product over 0.1 eV lower in 8 of 28 repeated cases (by up to 1.19 eV), and to another sort of outcome in 3. On bare oxides alone, it found a lower one in 4 of 7. "], "members": [{"member": "CH₃", "note": "F* + Al(CH₃)₃ → CH₃* + AlF(CH₃)₂. Once the gas had left, the ligand moved to another atom.", "r²SCAN+rVV10": 0.87, "HSE06-D3(BJ)": 0.84, "rev-vdW-DF2": 0.86, "RPBE": 1.03, "ωB97M-V": 0.87}, {"member": "Cl", "note": "F* + AlCl₃ → Cl* + AlFCl₂. Its own record lists a doubt.", "r²SCAN+rVV10": -0.39, "HSE06-D3(BJ)": -0.45, "rev-vdW-DF2": -0.35, "RPBE": -0.15, "ωB97M-V": -0.45}, {"member": "C₂H₅", "note": "F* + Al(C₂H₅)₃ → C₂H₅* + AlF(C₂H₅)₂. The surface after is in the lowest form that was found with the ligand on that atom, and not the path's own.", "r²SCAN+rVV10": 0.74, "rev-vdW-DF2": 0.76, "RPBE": 1.1, "HSE06-D3(BJ)": 0.72, "ωB97M-V": 0.77}, {"member": "NMe₂", "note": "F* + Al(NMe₂)₃ → NMe₂* + AlF(NMe₂)₂. NMe₂ is dimethylamide. Its own record lists a doubt.", "r²SCAN+rVV10": 0.64, "HSE06-D3(BJ)": 0.59, "rev-vdW-DF2": 0.65, "RPBE": 1.09, "ωB97M-V": 0.65}], "agreement": {"margin": 0.03, "all methods but RPBE": {"on_each_member's_sign": {"agree": 4, "disagree": 0}, "on_each_pair's_order": {"agree": 6, "disagree": 0}}, "all methods": {"on_each_member's_sign": {"agree": 4, "disagree": 0}, "on_each_pair's_order": {"agree": 3, "disagree": 2, "too_close_to_tell": 1}}, "HSE06-D3(BJ) against r²SCAN+rVV10": {"on_each_member's_sign": {"agree": 4, "disagree": 0}, "on_each_pair's_order": {"agree": 6, "disagree": 0}, "mean_difference": -0.04, "mean_absolute_difference_as_percent_of_the_mean_size": 6.1, "mean_absolute_difference_in_changes_between_members_as_percent_of_their_mean_size": 3.6}, "rev-vdW-DF2 against r²SCAN+rVV10": {"on_each_member's_sign": {"agree": 4, "disagree": 0}, "on_each_pair's_order": {"agree": 6, "disagree": 0}, "mean_difference": 0.015, "mean_absolute_difference_as_percent_of_the_mean_size": 3.0, "mean_absolute_difference_in_changes_between_members_as_percent_of_their_mean_size": 4.1}, "ωB97M-V against r²SCAN+rVV10": {"on_each_member's_sign": {"agree": 4, "disagree": 0}, "on_each_pair's_order": {"agree": 6, "disagree": 0}, "mean_difference": -0.005, "mean_absolute_difference_as_percent_of_the_mean_size": 3.8, "mean_absolute_difference_in_changes_between_members_as_percent_of_their_mean_size": 7.2}, "RPBE against r²SCAN+rVV10": {"on_each_member's_sign": {"agree": 4, "disagree": 0}, "on_each_pair's_order": {"agree": 3, "disagree": 2, "too_close_to_tell": 1}, "mean_difference": 0.303, "mean_absolute_difference_as_percent_of_the_mean_size": 45.8, "mean_absolute_difference_in_changes_between_members_as_percent_of_their_mean_size": 25.5}}}]}